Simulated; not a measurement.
{"series": "Reductive elimination of H–X from SiH3X, in the gas", "what_changes": "the ligand X", "about": "These values are gathered from the members' own records, and the series may have further members that aren't given here. A pair of members is compared in the methods that have both. The methods disagree on it if two put it in opposite orders, each by more than any stated margin, and it's otherwise too close to tell if one is within that margin. Signs are counted likewise. A percentage is null where the mean size is within the margin. Agreement between methods doesn't show that they're right.", "quantities": [{"quantity": "the reaction's enthalpy at 298 K, in kJ/mol", "methods_and_checks": ["Single points, in Gaussian bases, on PBE0-D3(BJ) structures, with shared vibrational and spin–orbit terms. CCSD(T) is in a triple-zeta basis, with MP2's correction to quadruple zeta. A member may never have been made. The check that follows covers only the members that are marked as within it. On 16 measured enthalpies of reductive elimination (of H2, CH4, SiH4 or a halogen, mostly from groups 13 and 14), ωB97M-V is off by a mean of 11 kJ/mol (3.7%), and passes the marks that were set beforehand."], "members": [{"member": "SiH4 (X = H)", "note": "It's within the check.", "ωB97M-V": 235.3, "PBE0-D3(BJ)": 251.0, "r²SCAN-D4": 255.1, "ωB97M(2)": 240.9, "CCSD(T)": 236.6}, {"member": "SiH3Me (X = Me)", "note": "It's within the check.", "ωB97M-V": 218.6, "PBE0-D3(BJ)": 233.9, "r²SCAN-D4": 239.8, "ωB97M(2)": 222.6, "CCSD(T)": 218.9}, {"member": "SiH3Et (X = Et)", "note": "It's within the check.", "ωB97M-V": 216.8, "PBE0-D3(BJ)": 232.0, "r²SCAN-D4": 237.8, "ωB97M(2)": 220.8, "CCSD(T)": 217.3}, {"member": "SiH3(nPr) (X = nPr, propyl)", "note": "It's within the check.", "ωB97M-V": 217.8, "PBE0-D3(BJ)": 233.1, "r²SCAN-D4": 239.1, "ωB97M(2)": 222.2, "CCSD(T)": 218.7}, {"member": "SiH3(iPr) (X = iPr, isopropyl)", "note": "It's within the check.", "ωB97M-V": 214.8, "PBE0-D3(BJ)": 229.7, "r²SCAN-D4": 235.5, "ωB97M(2)": 219.1, "CCSD(T)": 215.6}, {"member": "SiH3(nBu) (X = nBu, butyl)", "note": "It's within the check.", "ωB97M-V": 218.2, "PBE0-D3(BJ)": 233.5, "r²SCAN-D4": 239.5, "ωB97M(2)": 222.6, "CCSD(T)": 219.1}, {"member": "SiH3(iBu) (X = iBu, isobutyl)", "note": "It's within the check.", "ωB97M-V": 216.1, "PBE0-D3(BJ)": 231.5, "r²SCAN-D4": 236.9, "ωB97M(2)": 220.1, "CCSD(T)": 216.8}, {"member": "SiH3(tBu) (X = tBu, tert-butyl)", "note": "It's within the check.", "ωB97M-V": 213.4, "PBE0-D3(BJ)": 227.7, "r²SCAN-D4": 233.5, "ωB97M(2)": 217.8, "CCSD(T)": 214.3}, {"member": "SiH3(CH2tBu) (X = CH2tBu, neopentyl)", "note": "It's within the check.", "ωB97M-V": 213.4, "PBE0-D3(BJ)": 229.0, "r²SCAN-D4": 233.8, "ωB97M(2)": 217.2, "CCSD(T)": 213.9}, {"member": "SiH3(CH2SiMe3) (X = CH2SiMe3, trimethylsilylmethyl)", "note": "It's within the check.", "ωB97M-V": 230.3, "PBE0-D3(BJ)": 246.5, "r²SCAN-D4": 251.2, "ωB97M(2)": 234.4, "CCSD(T)": 231.6}, {"member": "SiH3(CH2Ph) (X = CH2Ph, benzyl)", "note": "It's within the check.", "ωB97M-V": 223.0, "PBE0-D3(BJ)": 239.3, "r²SCAN-D4": 245.2, "ωB97M(2)": 228.2, "CCSD(T)": 224.6}, {"member": "SiH3(CF3) (X = CF3, trifluoromethyl)", "note": "It's within the check.", "ωB97M-V": 199.0, "PBE0-D3(BJ)": 209.3, "r²SCAN-D4": 221.2, "ωB97M(2)": 201.4, "CCSD(T)": 195.6}, {"member": "SiH3(vinyl) (X = vinyl, vinyl)", "ωB97M-V": 224.1, "PBE0-D3(BJ)": 240.3, "r²SCAN-D4": 247.2, "ωB97M(2)": 229.2, "CCSD(T)": 225.4}, {"member": "SiH3Ph (X = Ph)", "ωB97M-V": 219.4, "PBE0-D3(BJ)": 236.0, "r²SCAN-D4": 242.4, "ωB97M(2)": 226.2, "CCSD(T)": 222.9}, {"member": "SiH3(SiH3) (X = SiH3, silyl)", "note": "It's within the check.", "ωB97M-V": 217.2, "PBE0-D3(BJ)": 246.4, "r²SCAN-D4": 248.5, "ωB97M(2)": 221.3, "CCSD(T)": 221.7}, {"member": "SiH3(SiMe3) (X = SiMe3, trimethylsilyl)", "note": "It's within the check.", "ωB97M-V": 214.1, "PBE0-D3(BJ)": 243.8, "r²SCAN-D4": 244.8, "ωB97M(2)": 218.6, "CCSD(T)": 219.1}, {"member": "SiH3(SiCl3) (X = SiCl3, trichlorosilyl)", "note": "It's within the check.", "ωB97M-V": 220.5, "PBE0-D3(BJ)": 249.3, "r²SCAN-D4": 250.6, "ωB97M(2)": 224.8, "CCSD(T)": 223.7}, {"member": "SiH3(GeH3) (X = GeH3, germyl)", "note": "It's within the check.", "ωB97M-V": 233.3, "PBE0-D3(BJ)": 257.5, "r²SCAN-D4": 260.9, "ωB97M(2)": 238.6, "CCSD(T)": 237.4}, {"member": "SiH3F (X = F)", "note": "It's within the check.", "ωB97M-V": 345.5, "PBE0-D3(BJ)": 351.1, "r²SCAN-D4": 369.3, "ωB97M(2)": 350.3, "CCSD(T)": 348.1}, {"member": "SiH3Cl (X = Cl)", "note": "It's within the check.", "ωB97M-V": 309.1, "PBE0-D3(BJ)": 322.8, "r²SCAN-D4": 332.5, "ωB97M(2)": 312.9, "CCSD(T)": 309.2}, {"member": "SiH3Br (X = Br)", "note": "It's within the check.", "ωB97M-V": 306.2, "PBE0-D3(BJ)": 322.3, "r²SCAN-D4": 330.0, "ωB97M(2)": 312.3, "CCSD(T)": 307.4}, {"member": "SiH3I (X = I)", "note": "It's within the check.", "ωB97M-V": 296.2, "PBE0-D3(BJ)": 315.7, "r²SCAN-D4": 321.2, "ωB97M(2)": 303.0, "CCSD(T)": 297.9}, {"member": "SiH3(NCO) (X = NCO, isocyanato)", "ωB97M-V": 304.2, "PBE0-D3(BJ)": 316.4, "r²SCAN-D4": 325.7, "ωB97M(2)": 310.3, "CCSD(T)": 307.1}, {"member": "SiH3(NH2) (X = NH2, amido)", "ωB97M-V": 265.4, "PBE0-D3(BJ)": 276.5, "r²SCAN-D4": 286.6, "ωB97M(2)": 270.0, "CCSD(T)": 266.9}, {"member": "SiH3(NHMe) (X = NHMe, methylamido)", "ωB97M-V": 269.4, "PBE0-D3(BJ)": 280.8, "r²SCAN-D4": 290.8, "ωB97M(2)": 274.3, "CCSD(T)": 271.3}, {"member": "SiH3(NHEt) (X = NHEt, ethylamido)", "ωB97M-V": 270.2, "PBE0-D3(BJ)": 281.6, "r²SCAN-D4": 291.4, "ωB97M(2)": 275.5, "CCSD(T)": 272.5}, {"member": "SiH3(NHiPr) (X = NHiPr, isopropylamido)", "ωB97M-V": 268.7, "PBE0-D3(BJ)": 280.6, "r²SCAN-D4": 289.9, "ωB97M(2)": 273.7, "CCSD(T)": 270.9}, {"member": "SiH3(NHtBu) (X = NHtBu, tert-butylamido)", "ωB97M-V": 267.8, "PBE0-D3(BJ)": 279.2, "r²SCAN-D4": 288.4, "ωB97M(2)": 272.2, "CCSD(T)": 269.4}, {"member": "SiH3(NMe2) (X = NMe2, dimethylamido)", "ωB97M-V": 269.1, "PBE0-D3(BJ)": 280.6, "r²SCAN-D4": 290.0, "ωB97M(2)": 274.4, "CCSD(T)": 271.5}, {"member": "SiH3(NEtMe) (X = NEtMe, ethylmethylamido)", "ωB97M-V": 266.1, "PBE0-D3(BJ)": 277.9, "r²SCAN-D4": 286.5, "ωB97M(2)": 271.2, "CCSD(T)": 268.8}, {"member": "SiH3(NEt2) (X = NEt2, diethylamido)", "ωB97M-V": 262.3, "PBE0-D3(BJ)": 274.0, "r²SCAN-D4": 282.0, "ωB97M(2)": 267.4, "CCSD(T)": 265.2}, {"member": "SiH3(NiPr2) (X = NiPr2, diisopropylamido)", "ωB97M-V": 259.4, "PBE0-D3(BJ)": 270.8, "r²SCAN-D4": 278.6, "ωB97M(2)": 263.5, "CCSD(T)": 261.0}, {"member": "SiH3(NsBu2) (X = NsBu2, di-sec-butylamido)", "ωB97M-V": 261.4, "PBE0-D3(BJ)": 272.6, "r²SCAN-D4": 280.1, "ωB97M(2)": 265.3, "CCSD(T)": 263.1}, {"member": "SiH3(NC4H8) (X = NC4H8, pyrrolidino)", "ωB97M-V": 274.0, "PBE0-D3(BJ)": 286.2, "r²SCAN-D4": 295.3, "ωB97M(2)": 279.7, "CCSD(T)": 276.3}, {"member": "SiH3(NSi2H6) (X = NSi2H6, disilylamido)", "ωB97M-V": 279.7, "PBE0-D3(BJ)": 292.1, "r²SCAN-D4": 301.3, "ωB97M(2)": 285.5, "CCSD(T)": 283.8}, {"member": "SiH3(hmds) (X = hmds, bis(trimethylsilyl)amido)", "ωB97M-V": 276.2, "PBE0-D3(BJ)": 288.7, "r²SCAN-D4": 295.3, "ωB97M(2)": 280.3, "CCSD(T)": 278.6}, {"member": "SiH3(OH) (X = OH, hydroxo)", "ωB97M-V": 303.5, "PBE0-D3(BJ)": 311.8, "r²SCAN-D4": 326.7, "ωB97M(2)": 308.6, "CCSD(T)": 306.0}, {"member": "SiH3(OMe) (X = OMe, methoxo)", "ωB97M-V": 308.7, "PBE0-D3(BJ)": 316.4, "r²SCAN-D4": 331.2, "ωB97M(2)": 314.3, "CCSD(T)": 312.2}, {"member": "SiH3(OEt) (X = OEt, ethoxo)", "ωB97M-V": 309.7, "PBE0-D3(BJ)": 317.7, "r²SCAN-D4": 332.3, "ωB97M(2)": 315.6, "CCSD(T)": 313.6}, {"member": "SiH3(OiPr) (X = OiPr, isopropoxo)", "ωB97M-V": 308.7, "PBE0-D3(BJ)": 316.8, "r²SCAN-D4": 330.8, "ωB97M(2)": 314.5, "CCSD(T)": 312.7}, {"member": "SiH3(OtBu) (X = OtBu, tert-butoxo)", "ωB97M-V": 306.3, "PBE0-D3(BJ)": 314.2, "r²SCAN-D4": 328.0, "ωB97M(2)": 311.1, "CCSD(T)": 309.5}, {"member": "SiH3(OCH2CF3) (X = OCH2CF3, 2,2,2-trifluoroethoxo)", "ωB97M-V": 304.0, "PBE0-D3(BJ)": 310.9, "r²SCAN-D4": 325.1, "ωB97M(2)": 309.0, "CCSD(T)": 307.4}, {"member": "SiH3(OPh) (X = OPh, phenoxo)", "ωB97M-V": 303.8, "PBE0-D3(BJ)": 311.6, "r²SCAN-D4": 324.7, "ωB97M(2)": 309.9, "CCSD(T)": 308.8}, {"member": "SiH3(OSiH3) (X = OSiH3, siloxo)", "ωB97M-V": 322.3, "PBE0-D3(BJ)": 330.5, "r²SCAN-D4": 344.3, "ωB97M(2)": 327.7, "CCSD(T)": 327.5}, {"member": "SiH3(OSiMe3) (X = OSiMe3, trimethylsiloxo)", "ωB97M-V": 326.2, "PBE0-D3(BJ)": 335.1, "r²SCAN-D4": 348.4, "ωB97M(2)": 331.3, "CCSD(T)": 331.1}, {"member": "SiH3(SH) (X = SH, sulfanyl)", "ωB97M-V": 270.7, "PBE0-D3(BJ)": 289.3, "r²SCAN-D4": 296.3, "ωB97M(2)": 275.3, "CCSD(T)": 272.1}, {"member": "SiH3(SMe) (X = SMe, methanethiolato)", "ωB97M-V": 272.7, "PBE0-D3(BJ)": 291.4, "r²SCAN-D4": 298.8, "ωB97M(2)": 277.5, "CCSD(T)": 274.4}, {"member": "SiH3(StBu) (X = StBu, tert-butanethiolato)", "ωB97M-V": 270.3, "PBE0-D3(BJ)": 289.7, "r²SCAN-D4": 296.3, "ωB97M(2)": 274.9, "CCSD(T)": 272.0}], "agreement": {"margin": 4.0, "all methods": {"on_each_member's_sign": {"agree": 48, "disagree": 0}, "on_each_pair's_order": {"agree": 954, "disagree": 14, "too_close_to_tell": 160}}, "PBE0-D3(BJ) against ωB97M-V": {"on_each_member's_sign": {"agree": 48, "disagree": 0}, "on_each_pair's_order": {"agree": 966, "disagree": 8, "too_close_to_tell": 154}, "mean_difference": 14.0, "mean_absolute_difference_as_percent_of_the_mean_size": 5.3, "mean_absolute_difference_in_changes_between_members_as_percent_of_their_mean_size": 13.2}, "r²SCAN-D4 against ωB97M-V": {"on_each_member's_sign": {"agree": 48, "disagree": 0}, "on_each_pair's_order": {"agree": 977, "disagree": 2, "too_close_to_tell": 149}, "mean_difference": 22.5, "mean_absolute_difference_as_percent_of_the_mean_size": 8.6, "mean_absolute_difference_in_changes_between_members_as_percent_of_their_mean_size": 6.4}, "ωB97M(2) against ωB97M-V": {"on_each_member's_sign": {"agree": 48, "disagree": 0}, "on_each_pair's_order": {"agree": 986, "disagree": 0, "too_close_to_tell": 142}, "mean_difference": 4.88, "mean_absolute_difference_as_percent_of_the_mean_size": 1.9, "mean_absolute_difference_in_changes_between_members_as_percent_of_their_mean_size": 2.1}, "CCSD(T) against ωB97M-V": {"on_each_member's_sign": {"agree": 48, "disagree": 0}, "on_each_pair's_order": {"agree": 979, "disagree": 0, "too_close_to_tell": 149}, "mean_difference": 2.22, "mean_absolute_difference_as_percent_of_the_mean_size": 0.9, "mean_absolute_difference_in_changes_between_members_as_percent_of_their_mean_size": 4.0}}}, {"quantity": "the saddle point's enthalpy over the separate reactants at 298 K, in kJ/mol", "methods_and_checks": ["Single points, in Gaussian bases, on PBE0-D3(BJ) structures, with shared vibrational and spin–orbit terms. CCSD(T) is in a triple-zeta basis, with MP2's correction to quadruple zeta. A member may never have been made. The check that follows covers only the members that are marked as within it. A check on 9 measured activation energies (of β-hydride elimination from alkyls of B, Al and Ga, and of the decay of SiH4, Si2H6 and GeH4) missed its marks, as only 5 gave a saddle in PBE0. With ωB97M-V added for such saddles, 9 of the same cases give one, and ωB97M-V is off by a mean of 10 kJ/mol (6.3%), and most on Si2H6, whose saddle lies under its products. Its changes between like molecules are 83% off, and too few are clear for a verdict."], "members": [{"member": "SiH4 (X = H)", "note": "It's within the check. In enthalpy the saddle lies below the separate products, so parting those takes more than this barrier.", "ωB97M-V": 233.6, "PBE0-D3(BJ)": 222.5, "r²SCAN-D4": 218.6, "ωB97M(2)": 243.5, "CCSD(T)": 238.6}, {"member": "SiH3Me (X = Me)", "note": "It's within the check.", "ωB97M-V": 301.2, "PBE0-D3(BJ)": 288.0, "r²SCAN-D4": 282.8, "ωB97M(2)": 307.2, "CCSD(T)": 299.4}, {"member": "SiH3Et (X = Et)", "note": "It's within the check.", "ωB97M-V": 292.0, "PBE0-D3(BJ)": 277.7, "r²SCAN-D4": 270.9, "ωB97M(2)": 296.6, "CCSD(T)": 287.7}, {"member": "SiH3(nPr) (X = nPr, propyl)", "note": "It's within the check.", "ωB97M-V": 292.9, "PBE0-D3(BJ)": 278.7, "r²SCAN-D4": 271.9, "ωB97M(2)": 297.0, "CCSD(T)": 288.4}, {"member": "SiH3(iPr) (X = iPr, isopropyl)", "note": "It's within the check.", "ωB97M-V": 284.3, "PBE0-D3(BJ)": 268.7, "r²SCAN-D4": 260.3, "ωB97M(2)": 287.1, "CCSD(T)": 277.0}, {"member": "SiH3(nBu) (X = nBu, butyl)", "note": "It's within the check.", "ωB97M-V": 293.1, "PBE0-D3(BJ)": 279.0, "r²SCAN-D4": 272.1, "ωB97M(2)": 297.1, "CCSD(T)": 288.4}, {"member": "SiH3(iBu) (X = iBu, isobutyl)", "note": "It's within the check.", "ωB97M-V": 292.3, "PBE0-D3(BJ)": 277.7, "r²SCAN-D4": 270.6, "ωB97M(2)": 295.6, "CCSD(T)": 286.9}, {"member": "SiH3(tBu) (X = tBu, tert-butyl)", "note": "It's within the check.", "ωB97M-V": 290.0, "PBE0-D3(BJ)": 273.3, "r²SCAN-D4": 263.6, "ωB97M(2)": 291.4, "CCSD(T)": 279.9}, {"member": "SiH3(CH2tBu) (X = CH2tBu, neopentyl)", "note": "It's within the check.", "ωB97M-V": 289.8, "PBE0-D3(BJ)": 275.5, "r²SCAN-D4": 267.7, "ωB97M(2)": 292.5, "CCSD(T)": 284.0}, {"member": "SiH3(CH2SiMe3) (X = CH2SiMe3, trimethylsilylmethyl)", "note": "It's within the check.", "ωB97M-V": 291.5, "PBE0-D3(BJ)": 277.7, "r²SCAN-D4": 272.0, "ωB97M(2)": 295.8, "CCSD(T)": 289.3}, {"member": "SiH3(CH2Ph) (X = CH2Ph, benzyl)", "note": "It's within the check.", "ωB97M-V": 290.6, "PBE0-D3(BJ)": 273.4, "r²SCAN-D4": 264.8, "ωB97M(2)": 293.3, "CCSD(T)": 283.0}, {"member": "SiH3(CF3) (X = CF3, trifluoromethyl)", "note": "It's within the check.", "ωB97M-V": 304.0, "PBE0-D3(BJ)": 289.0, "r²SCAN-D4": 279.9, "ωB97M(2)": 310.9, "CCSD(T)": 302.5}, {"member": "SiH3(vinyl) (X = vinyl, vinyl)", "ωB97M-V": 279.4, "PBE0-D3(BJ)": 261.1, "r²SCAN-D4": 253.1, "ωB97M(2)": 285.7, "CCSD(T)": 280.8}, {"member": "SiH3Ph (X = Ph)", "ωB97M-V": 279.3, "PBE0-D3(BJ)": 262.8, "r²SCAN-D4": 254.2, "ωB97M(2)": 284.0, "CCSD(T)": 279.1}, {"member": "SiH3(SiH3) (X = SiH3, silyl)", "note": "It's within the check. PBE0-D3(BJ) gave no saddle here that could be followed down to both sides, so for this barrier the structures and vibrations of the saddle and the reactants are ωB97M-V's. In enthalpy the saddle lies below the separate products, so parting those takes more than this barrier.", "ωB97M-V": 174.4, "PBE0-D3(BJ)": 172.1, "r²SCAN-D4": 170.3, "ωB97M(2)": 181.2, "CCSD(T)": 181.6}, {"member": "SiH3(SiMe3) (X = SiMe3, trimethylsilyl)", "note": "It's within the check. PBE0-D3(BJ) gave no saddle here that could be followed down to both sides, so for this barrier the structures and vibrations of the saddle and the reactants are ωB97M-V's. In enthalpy the saddle lies below the separate products, so parting those takes more than this barrier.", "ωB97M-V": 155.2, "PBE0-D3(BJ)": 154.5, "r²SCAN-D4": 151.7, "ωB97M(2)": 161.2, "CCSD(T)": 162.4}, {"member": "SiH3(GeH3) (X = GeH3, germyl)", "note": "It's within the check. PBE0-D3(BJ) gave no saddle here that could be followed down to both sides, so for this barrier the structures and vibrations of the saddle and the reactants are ωB97M-V's. In enthalpy the saddle lies below the separate products, so parting those takes more than this barrier.", "ωB97M-V": 199.3, "PBE0-D3(BJ)": 193.1, "r²SCAN-D4": 193.1, "ωB97M(2)": 206.8, "CCSD(T)": 206.2}, {"member": "SiH3F (X = F)", "ωB97M-V": 358.5, "PBE0-D3(BJ)": 350.3, "r²SCAN-D4": 350.8, "ωB97M(2)": 367.8, "CCSD(T)": 372.1}, {"member": "SiH3Cl (X = Cl)", "note": "PBE0-D3(BJ) gave no saddle here that could be followed down to both sides, so for this barrier the structures and vibrations of the saddle and the reactants are ωB97M-V's. In enthalpy the saddle lies below the separate products, so parting those takes more than this barrier.", "ωB97M-V": 302.8, "PBE0-D3(BJ)": 290.1, "r²SCAN-D4": 289.6, "ωB97M(2)": 310.4, "CCSD(T)": 306.3}, {"member": "SiH3Br (X = Br)", "note": "In enthalpy the saddle lies below the separate products, so parting those takes more than this barrier.", "ωB97M-V": 288.7, "PBE0-D3(BJ)": 290.9, "r²SCAN-D4": 298.9, "ωB97M(2)": 296.8, "CCSD(T)": 294.4}, {"member": "SiH3I (X = I)", "note": "In enthalpy the saddle lies below the separate products, so parting those takes more than this barrier.", "ωB97M-V": 277.3, "PBE0-D3(BJ)": 280.9, "r²SCAN-D4": 287.9, "ωB97M(2)": 286.0, "CCSD(T)": 282.1}, {"member": "SiH3(NCO) (X = NCO, isocyanato)", "ωB97M-V": 329.1, "PBE0-D3(BJ)": 314.1, "r²SCAN-D4": 310.8, "ωB97M(2)": 335.8, "CCSD(T)": 335.2}, {"member": "SiH3(NH2) (X = NH2, amido)", "ωB97M-V": 301.1, "PBE0-D3(BJ)": 286.2, "r²SCAN-D4": 283.9, "ωB97M(2)": 307.9, "CCSD(T)": 305.2}, {"member": "SiH3(NHMe) (X = NHMe, methylamido)", "ωB97M-V": 288.1, "PBE0-D3(BJ)": 272.7, "r²SCAN-D4": 268.5, "ωB97M(2)": 292.8, "CCSD(T)": 289.6}, {"member": "SiH3(NHEt) (X = NHEt, ethylamido)", "ωB97M-V": 287.2, "PBE0-D3(BJ)": 272.0, "r²SCAN-D4": 267.6, "ωB97M(2)": 291.7, "CCSD(T)": 288.3}, {"member": "SiH3(NHiPr) (X = NHiPr, isopropylamido)", "ωB97M-V": 285.9, "PBE0-D3(BJ)": 270.6, "r²SCAN-D4": 266.0, "ωB97M(2)": 289.9, "CCSD(T)": 286.8}, {"member": "SiH3(NHtBu) (X = NHtBu, tert-butylamido)", "ωB97M-V": 286.4, "PBE0-D3(BJ)": 270.3, "r²SCAN-D4": 266.2, "ωB97M(2)": 289.4, "CCSD(T)": 286.2}, {"member": "SiH3(NMe2) (X = NMe2, dimethylamido)", "ωB97M-V": 275.9, "PBE0-D3(BJ)": 260.7, "r²SCAN-D4": 255.6, "ωB97M(2)": 279.3, "CCSD(T)": 276.1}, {"member": "SiH3(NEtMe) (X = NEtMe, ethylmethylamido)", "ωB97M-V": 274.0, "PBE0-D3(BJ)": 259.1, "r²SCAN-D4": 253.4, "ωB97M(2)": 276.9, "CCSD(T)": 273.8}, {"member": "SiH3(NEt2) (X = NEt2, diethylamido)", "ωB97M-V": 272.5, "PBE0-D3(BJ)": 257.7, "r²SCAN-D4": 251.9, "ωB97M(2)": 275.2, "CCSD(T)": 272.2}, {"member": "SiH3(NiPr2) (X = NiPr2, diisopropylamido)", "ωB97M-V": 273.6, "PBE0-D3(BJ)": 257.9, "r²SCAN-D4": 252.7, "ωB97M(2)": 274.6, "CCSD(T)": 271.2}, {"member": "SiH3(NsBu2) (X = NsBu2, di-sec-butylamido)", "ωB97M-V": 274.0, "PBE0-D3(BJ)": 258.5, "r²SCAN-D4": 253.2, "ωB97M(2)": 274.8, "CCSD(T)": 271.3}, {"member": "SiH3(NC4H8) (X = NC4H8, pyrrolidino)", "ωB97M-V": 276.1, "PBE0-D3(BJ)": 260.4, "r²SCAN-D4": 255.3, "ωB97M(2)": 279.3, "CCSD(T)": 276.2}, {"member": "SiH3(NSi2H6) (X = NSi2H6, disilylamido)", "ωB97M-V": 296.6, "PBE0-D3(BJ)": 281.0, "r²SCAN-D4": 277.8, "ωB97M(2)": 300.1, "CCSD(T)": 297.5}, {"member": "SiH3(hmds) (X = hmds, bis(trimethylsilyl)amido)", "ωB97M-V": 295.6, "PBE0-D3(BJ)": 280.2, "r²SCAN-D4": 275.9, "ωB97M(2)": 297.3, "CCSD(T)": 294.4}, {"member": "SiH3(OH) (X = OH, hydroxo)", "ωB97M-V": 327.6, "PBE0-D3(BJ)": 315.8, "r²SCAN-D4": 313.6, "ωB97M(2)": 334.7, "CCSD(T)": 334.5}, {"member": "SiH3(OMe) (X = OMe, methoxo)", "ωB97M-V": 315.5, "PBE0-D3(BJ)": 303.8, "r²SCAN-D4": 300.2, "ωB97M(2)": 320.6, "CCSD(T)": 320.1}, {"member": "SiH3(OEt) (X = OEt, ethoxo)", "ωB97M-V": 315.1, "PBE0-D3(BJ)": 303.2, "r²SCAN-D4": 299.6, "ωB97M(2)": 320.0, "CCSD(T)": 319.4}, {"member": "SiH3(OiPr) (X = OiPr, isopropoxo)", "ωB97M-V": 312.8, "PBE0-D3(BJ)": 301.0, "r²SCAN-D4": 297.3, "ωB97M(2)": 317.4, "CCSD(T)": 317.1}, {"member": "SiH3(OtBu) (X = OtBu, tert-butoxo)", "ωB97M-V": 312.4, "PBE0-D3(BJ)": 300.2, "r²SCAN-D4": 297.3, "ωB97M(2)": 316.8, "CCSD(T)": 316.8}, {"member": "SiH3(OCH2CF3) (X = OCH2CF3, 2,2,2-trifluoroethoxo)", "ωB97M-V": 321.5, "PBE0-D3(BJ)": 309.4, "r²SCAN-D4": 306.4, "ωB97M(2)": 326.0, "CCSD(T)": 325.8}, {"member": "SiH3(OPh) (X = OPh, phenoxo)", "ωB97M-V": 324.2, "PBE0-D3(BJ)": 312.7, "r²SCAN-D4": 310.8, "ωB97M(2)": 329.1, "CCSD(T)": 328.9}, {"member": "SiH3(OSiH3) (X = OSiH3, siloxo)", "ωB97M-V": 335.1, "PBE0-D3(BJ)": 323.3, "r²SCAN-D4": 322.6, "ωB97M(2)": 340.9, "CCSD(T)": 342.4}, {"member": "SiH3(OSiMe3) (X = OSiMe3, trimethylsiloxo)", "ωB97M-V": 330.8, "PBE0-D3(BJ)": 319.0, "r²SCAN-D4": 318.2, "ωB97M(2)": 336.5, "CCSD(T)": 337.6}, {"member": "SiH3(SH) (X = SH, sulfanyl)", "note": "In enthalpy the saddle lies below the separate products, so parting those takes more than this barrier.", "ωB97M-V": 263.2, "PBE0-D3(BJ)": 248.3, "r²SCAN-D4": 245.1, "ωB97M(2)": 269.5, "CCSD(T)": 263.9}, {"member": "SiH3(SMe) (X = SMe, methanethiolato)", "note": "In enthalpy the saddle lies below the separate products, so parting those takes more than this barrier.", "ωB97M-V": 252.2, "PBE0-D3(BJ)": 235.9, "r²SCAN-D4": 231.7, "ωB97M(2)": 257.1, "CCSD(T)": 251.2}, {"member": "SiH3(StBu) (X = StBu, tert-butanethiolato)", "note": "In enthalpy the saddle lies below the separate products, so parting those takes more than this barrier.", "ωB97M-V": 256.9, "PBE0-D3(BJ)": 239.8, "r²SCAN-D4": 235.0, "ωB97M(2)": 260.8, "CCSD(T)": 254.4}], "agreement": {"margin": 4.0, "all methods": {"on_each_member's_sign": {"agree": 47, "disagree": 0}, "on_each_pair's_order": {"agree": 887, "disagree": 26, "too_close_to_tell": 168}}, "PBE0-D3(BJ) against ωB97M-V": {"on_each_member's_sign": {"agree": 47, "disagree": 0}, "on_each_pair's_order": {"agree": 934, "disagree": 13, "too_close_to_tell": 134}, "mean_difference": -12.8, "mean_absolute_difference_as_percent_of_the_mean_size": 4.6, "mean_absolute_difference_in_changes_between_members_as_percent_of_their_mean_size": 12.0}, "r²SCAN-D4 against ωB97M-V": {"on_each_member's_sign": {"agree": 47, "disagree": 0}, "on_each_pair's_order": {"agree": 918, "disagree": 25, "too_close_to_tell": 138}, "mean_difference": -16.9, "mean_absolute_difference_as_percent_of_the_mean_size": 6.2, "mean_absolute_difference_in_changes_between_members_as_percent_of_their_mean_size": 20.6}, "ωB97M(2) against ωB97M-V": {"on_each_member's_sign": {"agree": 47, "disagree": 0}, "on_each_pair's_order": {"agree": 952, "disagree": 0, "too_close_to_tell": 129}, "mean_difference": 4.87, "mean_absolute_difference_as_percent_of_the_mean_size": 1.7, "mean_absolute_difference_in_changes_between_members_as_percent_of_their_mean_size": 6.4}, "CCSD(T) against ωB97M-V": {"on_each_member's_sign": {"agree": 47, "disagree": 0}, "on_each_pair's_order": {"agree": 927, "disagree": 4, "too_close_to_tell": 150}, "mean_difference": 1.12, "mean_absolute_difference_as_percent_of_the_mean_size": 1.4, "mean_absolute_difference_in_changes_between_members_as_percent_of_their_mean_size": 14.6}}}]}